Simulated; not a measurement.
{"case": "F as an interstitial at the interface of Si₀.₅Ge₀.₅ on Ge(001)", "method": "The results below are calculated by density functional theory, and not measured. Each follows the name of its functional. The learned potential PET-MAD relaxed 213 starting structures. From its lowest, the roomiest holes, forms found in other regions and displacements of the best, r²SCAN in our DFT code (PAW, 500 eV, Gaussian smearing of 0.1 eV) relaxed 44 to 0.02 eV/Å on a shifted 3×3 k-mesh, and gave the listed sites' values on 7×7. The cell keeps the clean superlattice's size. HSE06, also in our DFT code, ran on the whole cell at r²SCAN's structures. Its value is its difference from r²SCAN on 3×3, added to r²SCAN's. Taking that on 2×2 instead moves the energies and shifts that are given by up to 0.01 eV. For 1 of HSE06's sites our DFT code warned that a state with a gap or unpaired electrons might lie lower, which wasn't pursued. Band edges are the bulk crystal's in the same functional, placed in the cell by the potential at its atoms. For the lower density, only each region's lowest site, and any undistorted rival of a distorted one, were relaxed again by r²SCAN in a wider cell, with spin where they had it and values on 4×4. The meshes leave a change of under about 0.03 eV between the densities unresolved. A site has spin only where a moment is given. Nothing has spin–orbit coupling.", "check_against_measurements": "Eight partition energies, of B, P and As between Si or Ge and SiGe and of Be and Zn at junctions on GaAs and InP, were compared with values worked out from measured concentrations, after scaling to the measured alloy where that differed. r²SCAN had the preferred side right in all eight and missed them by 0.05 eV (root mean square), and HSE06 by 0.07 eV, against 0.12 eV for guessing no preference. Arsenic was tested only against Ge, and the values on Si are means over two ordered alloys, of which that with 25% Ge gave P no preference. No measurement tested the segregation energies to the interface itself, the shifts, the offsets, any interstitial, any other dopant or host, or any other sort of junction.", "numerical_checks": "In 13 cases at such junctions, r²SCAN single points in VASP came within 0.02 eV of our DFT code's for one segregation energy each and any shift, and a finer k-mesh moved those by up to 0.02 eV. A longer search found no lower site for that energy. In eight more, with Li, Na, Cu, Br, Tl, Pb, Sc and Cd, r²SCAN in VASP came within 0.03 eV.", "limits": "This is one ordered interface at 0 K, with one dopant atom in each cell. It has no steps, dislocations, vacancies, clusters or second phases, which can dominate a real sample, and nothing tests whether so much of the dopant would dissolve.", "interface": "Calculated figures here are r²SCAN's, unless another method is named. The cell is a coherent (001) superlattice of 28 Å of Ge and 27 Å of Si₀.₅Ge₀.₅, in the diamond structure, at r²SCAN's lattice constant of Ge (a = 5.676 Å). The Si₀.₅Ge₀.₅ is stretched by 2.3% in the plane. The Si₀.₅Ge₀.₅ is an ordered stand-in for the random alloy, in which every atom has two Ge and two Si neighbours. In r²SCAN the clean cell has a gap of only 0.28 eV on a k-mesh through Γ, so a small shift of the bands can move charge between the layers. The atoms and the period were relaxed in r²SCAN from the ideal lattice's sites. No intermixed or stepped interface was tried, and there are no dislocations.", "definitions": "The segregation energy is that of the cell with F on the lowest site found at the interface, less that with it on the lowest found in one side's interior, both as an interstitial. It is negative where the dopant prefers the interface, which reaches from about 2.8 Å under the boundary to 2.7 Å over it. The boundary is the height at which Ge, below, meets Si₀.₅Ge₀.₅. The energies in sites count from that lowest site at the interface. Every cell is neutral and has one dopant, so in an interior too the dopants form a sheet. Its carriers can pass to the other side, 1 to 2 nm away, so that reference isn't a bulk crystal's at a set Fermi level. The shift is the rise that the dopant gives to the bands of Si₀.₅Ge₀.₅ against those of Ge, from the electrostatic potential at each side's deep atoms, followed along its slope to the boundary. Only one of the cell's two interfaces is doped. An offset is the edge of Si₀.₅Ge₀.₅ less that of Ge. F was also tried in place of Ge or Si, with DFT only where the potential put that near the lowest. Sites that replace different atoms are compared at the chemical potentials that the crystals Ge and SiGe set.", "warnings": ["The alloy is one ordered arrangement. In r²SCAN two such alloys on Si departed from a steady trend with Ge by about 0.1 eV in the conduction offset and 0.06 eV in donors' energies, so smaller values needn't have a random alloy's sign."], "dopant_density_in_1e14_per_cm2": 1.55, "segregation_energy_eV": {"from the interior of Ge": {"r2SCAN": -0.26, "HSE06": -0.28}, "from the interior of Si₀.₅Ge₀.₅": {"r2SCAN": -0.11, "HSE06": -0.1}}, "band_offset_shift_eV": {"r2SCAN": null, "HSE06": null}, "lowest_site_at_the_interface": {"relaxed_in": "r2SCAN", "place": "the interface", "sort": "as an interstitial", "height_over_the_boundary_A": -0.5, "neighbours": "1 Si at 1.76 Å"}, "partition_energy_eV": {"inside Si₀.₅Ge₀.₅ less inside Ge": {"r2SCAN": -0.15, "HSE06": -0.18}}, "band_offsets_eV": {"r2SCAN": {"clean": {"valence": -0.09, "conduction": -0.13}}, "HSE06": {"clean": {"valence": -0.11, "conduction": -0.23}}}, "at_a_lower_density_in_r2SCAN": {"dopant_density_in_1e14_per_cm2": 0.78, "segregation_energy_eV": {"from the interior of Ge": -0.24, "from the interior of Si₀.₅Ge₀.₅": -0.1}, "band_offset_shift_eV": null, "neighbours_at_the_interface": "1 Si at 1.78 Å"}, "sites": [{"relaxed_in": "r2SCAN", "place": "the interior of Ge", "sort": "as an interstitial", "height_over_the_boundary_A": -14.9, "neighbours": "10 Ge at 2.42 to 2.86 Å", "counts_as_the_interface": false, "energy_eV": {"r2SCAN": 0.26}}, {"relaxed_in": "r2SCAN", "place": "the interior of Ge", "sort": "as an interstitial", "height_over_the_boundary_A": -13.5, "neighbours": "10 Ge at 2.44 to 2.86 Å", "counts_as_the_interface": false, "energy_eV": {"r2SCAN": 0.26, "HSE06": 0.28}}, {"relaxed_in": "r2SCAN", "place": "the interface", "sort": "as an interstitial", "height_over_the_boundary_A": -0.5, "neighbours": "1 Si at 1.76 Å", "counts_as_the_interface": true, "energy_eV": {"r2SCAN": 0.0, "HSE06": 0.0}, "band_offset_shift_eV": {"r2SCAN": null, "HSE06": null}}, {"relaxed_in": "r2SCAN", "place": "the interface", "sort": "as an interstitial", "height_over_the_boundary_A": 0.8, "neighbours": "1 Si at 1.77 Å", "counts_as_the_interface": true, "energy_eV": {"r2SCAN": 0.05}, "band_offset_shift_eV": {"r2SCAN": null}}, {"relaxed_in": "r2SCAN", "place": "the interface", "sort": "as an interstitial", "height_over_the_boundary_A": 1.9, "neighbours": "1 Si at 1.77 Å", "counts_as_the_interface": true, "energy_eV": {"r2SCAN": 0.01, "HSE06": 0.0}, "band_offset_shift_eV": {"r2SCAN": null, "HSE06": null}}, {"relaxed_in": "r2SCAN", "place": "the interface", "sort": "as an interstitial", "height_over_the_boundary_A": 1.9, "neighbours": "1 Si at 1.76 Å", "counts_as_the_interface": true, "energy_eV": {"r2SCAN": 0.01}, "band_offset_shift_eV": {"r2SCAN": null}}, {"relaxed_in": "r2SCAN", "place": "the interior of Si₀.₅Ge₀.₅", "sort": "as an interstitial", "height_over_the_boundary_A": 12.8, "neighbours": "1 Si at 1.78 Å", "counts_as_the_interface": false, "energy_eV": {"r2SCAN": 0.11}}, {"relaxed_in": "r2SCAN", "place": "the interior of Si₀.₅Ge₀.₅", "sort": "as an interstitial", "height_over_the_boundary_A": 13.1, "neighbours": "1 Si at 1.78 Å", "counts_as_the_interface": false, "energy_eV": {"r2SCAN": 0.11, "HSE06": 0.1}}], "change_in_an_electrons_potential_energy": {"about": "In r²SCAN, with the dopant on that lowest site: the median over the other atoms in slices of 4 Å, against the deep atoms of Ge.", "height_over_the_boundary_A": [-26, -22, -18, -13, -10, -6, -2, 2, 6, 10, 14, 18, 23, 26], "eV": [-0.04, -0.05, -0.04, -0.01, 0.05, 0.14, 0.36, 0.39, 0.25, 0.15, 0.08, 0.04, 0.0, -0.02]}, "why_null": ["For r²SCAN's shift, HSE06's shift, the lower density's shift and a shift in sites: the doped cell has a partly filled band or bent bands, so that the shift depends on where it's read."], "structures": {"about": "Cartesian positions in Å, both relaxed in r²SCAN. The doped one has the lowest site at the interface, and began from PET-MAD's relaxed structure. Atoms count from 1.", "cell": [[8.0271, 0.0, 0.0], [0.0, 8.0271, 0.0], [0.0, 0.0, 55.6562]], "boundary_z": 28.35, "clean": ["Ge 0.008 -0.032 0.708", "Ge 4.022 3.981 0.708", "Ge 4.005 0.029 0.694", "Ge -0.008 4.042 0.694", "Ge 2.010 0.008 2.128", "Ge 6.024 4.022 2.128", "Ge 6.017 -0.009 2.113", "Ge 2.004 4.005 2.113", "Ge 1.998 2.010 3.546", "Ge 6.011 6.024 3.546", "Ge 2.015 6.017 3.530", "Ge 6.029 2.003 3.531", "Ge 4.017 2.008 4.949", "Ge 0.003 6.022 4.949", "Ge 4.010 6.019 4.964", "Ge -0.004 2.006 4.964", "Ge 0.001 -0.003 6.376", "Ge 4.015 4.010 6.376", "Ge 4.012 0.004 6.374", "Ge -0.001 4.017 6.374", "Ge 2.007 0.002 7.794", "Ge 6.021 4.015 7.794", "Ge 6.020 -0.001 7.792", "Ge 2.006 4.013 7.792", "Ge 2.006 2.008 9.213", "Ge 6.019 6.021 9.213", "Ge 2.008 6.020 9.210", "Ge 6.022 2.007 9.210", "Ge 4.015 2.008 10.629", "Ge 0.001 6.021 10.629", "Ge 4.013 6.021 10.631", "Ge 0.000 2.008 10.631", "Ge 0.000 0.001 12.048", "Ge 4.014 4.014 12.048", "Ge 4.014 0.002 12.049", "Ge 0.001 4.015 12.049", "Ge 2.007 0.002 13.467", "Ge 6.021 4.015 13.467", "Ge 6.021 0.001 13.467", "Ge 2.008 4.015 13.467", "Ge 2.007 2.008 14.886", "Ge 6.021 6.022 14.885", "Ge 2.008 6.022 14.885", "Ge 6.021 2.008 14.885", "Ge 4.014 2.008 16.304", "Ge 0.001 6.021 16.304", "Ge 4.014 6.022 16.304", "Ge 0.001 2.009 16.304", "Ge 0.000 0.002 17.721", "Ge 4.014 4.016 17.721", "Ge 4.015 0.002 17.723", "Ge 0.001 4.015 17.724", "Ge 2.006 0.002 19.140", "Ge 6.019 4.015 19.140", "Ge 6.023 0.002 19.142", "Ge 2.009 4.016 19.142", "Ge 2.008 2.008 20.558", "Ge 6.022 6.021 20.558", "Ge 2.007 6.023 20.560", "Ge 6.021 2.010 20.560", "Ge 4.013 2.005 21.979", "Ge 0.000 6.018 21.978", "Ge 4.016 6.025 21.976", "Ge 0.002 2.012 21.976", "Ge -0.003 0.003 23.388", "Ge 4.011 4.016 23.388", "Ge 4.018 0.000 23.404", "Ge 0.004 4.013 23.403", "Ge 1.999 -0.002 24.807", "Ge 6.013 4.011 24.807", "Ge 6.030 0.005 24.822", "Ge 2.016 4.018 24.821", "Ge 2.011 2.000 26.224", "Ge 6.025 6.013 26.224", "Ge 2.005 6.030 26.239", "Ge 6.018 2.016 26.239", "Ge 4.007 1.978 27.658", "Ge -0.007 5.991 27.659", "Ge 4.023 6.053 27.644", "Ge 0.010 2.039 27.644", "Ge -0.031 0.010 29.034", "Ge 3.982 4.023 29.034", "Si 4.040 -0.006 29.048", "Si 0.026 4.007 29.048", "Ge 2.024 -0.031 30.397", "Ge 6.037 3.982 30.397", "Si 6.000 0.026 30.411", "Si 1.986 4.040 30.411", "Ge 2.036 2.024 31.762", "Ge 6.049 6.037 31.763", "Si 1.978 6.001 31.776", "Si 5.992 1.987 31.776", "Si 4.031 1.984 33.140", "Si 0.017 5.998 33.140", "Ge 3.994 6.042 33.127", "Ge -0.020 2.029 33.127", "Ge -0.025 -0.020 34.498", "Ge 3.989 3.993 34.498", "Si 4.034 0.017 34.499", "Si 0.020 4.031 34.499", "Ge 2.027 -0.025 35.862", "Ge 6.040 3.989 35.862", "Si 5.998 0.020 35.864", "Si 1.985 4.033 35.864", "Ge 2.028 2.027 37.227", "Ge 6.042 6.040 37.227", "Si 1.984 5.998 37.229", "Si 5.997 1.986 37.229", "Si 4.032 1.985 38.594", "Si 0.019 5.999 38.593", "Ge 3.991 6.041 38.592", "Ge -0.023 2.028 38.591", "Ge -0.024 -0.022 39.957", "Ge 3.990 3.991 39.958", "Si 4.032 0.019 39.957", "Si 0.019 4.033 39.957", "Ge 2.026 -0.023 41.322", "Ge 6.041 3.991 41.322", "Si 5.998 0.020 41.322", "Si 1.984 4.034 41.322", "Ge 2.027 2.028 42.687", "Ge 6.040 6.042 42.687", "Si 1.984 5.999 42.687", "Si 5.998 1.985 42.686", "Si 4.032 1.986 44.051", "Si 0.019 5.999 44.052", "Ge 3.990 6.041 44.051", "Ge -0.024 2.028 44.051", "Ge -0.023 -0.023 45.417", "Ge 3.990 3.991 45.417", "Si 4.032 0.020 45.415", "Si 0.018 4.034 45.415", "Ge 2.028 -0.022 46.781", "Ge 6.041 3.992 46.782", "Si 5.997 0.020 46.780", "Si 1.983 4.034 46.780", "Ge 2.026 2.029 48.146", "Ge 6.039 6.043 48.146", "Si 1.984 5.998 48.144", "Si 5.998 1.985 48.144", "Si 4.033 1.988 49.509", "Si 0.019 6.002 49.509", "Ge 3.988 6.038 49.511", "Ge -0.025 2.025 49.510", "Ge -0.021 -0.023 50.881", "Ge 3.993 3.990 50.882", "Si 4.030 0.021 50.868", "Si 0.016 4.034 50.868", "Ge 2.034 -0.018 52.246", "Ge 6.048 3.996 52.246", "Si 5.991 0.019 52.233", "Si 1.977 4.032 52.233", "Ge 2.022 2.038 53.612", "Ge 6.037 6.051 53.611", "Si 1.986 5.993 53.598", "Si 5.999 1.980 53.598", "Si 4.039 2.013 54.960", "Si 0.026 6.026 54.961", "Ge 3.981 6.011 54.974", "Ge -0.033 1.997 54.974"], "doped": ["Ge 0.054 -0.038 0.705", "Ge 4.067 3.975 0.705", "Ge 4.050 0.023 0.691", "Ge 0.037 4.037 0.691", "Ge 2.054 0.002 2.125", "Ge 6.067 4.015 2.125", "Ge 6.061 -0.015 2.110", "Ge 2.047 3.998 2.110", "Ge 2.037 2.004 3.542", "Ge 6.051 6.017 3.542", "Ge 2.055 6.010 3.527", "Ge 6.068 1.997 3.527", "Ge 4.055 2.002 4.944", "Ge 0.041 6.015 4.944", "Ge 4.048 6.012 4.960", "Ge 0.034 1.999 4.961", "Ge 0.035 -0.010 6.372", "Ge 4.049 4.003 6.372", "Ge 4.046 -0.003 6.369", "Ge 0.033 4.011 6.370", "Ge 2.040 -0.005 7.790", "Ge 6.054 4.009 7.791", "Ge 6.053 -0.007 7.788", "Ge 2.039 4.006 7.788", "Ge 2.035 2.001 9.208", "Ge 6.048 6.015 9.209", "Ge 2.038 6.014 9.206", "Ge 6.051 2.000 9.207", "Ge 4.042 2.001 10.625", "Ge 0.029 6.015 10.624", "Ge 4.041 6.015 10.627", "Ge 0.028 2.000 10.627", "Ge 0.025 -0.006 12.045", "Ge 4.038 4.007 12.044", "Ge 4.038 -0.005 12.045", "Ge 0.025 4.008 12.043", "Ge 2.030 -0.005 13.465", "Ge 6.045 4.008 13.461", "Ge 6.044 -0.006 13.463", "Ge 2.030 4.008 13.463", "Ge 2.027 2.002 14.883", "Ge 6.042 6.013 14.880", "Ge 2.027 6.014 14.883", "Ge 6.042 2.002 14.881", "Ge 4.034 2.003 16.299", "Ge 0.018 6.013 16.301", "Ge 4.034 6.012 16.298", "Ge 0.018 2.002 16.301", "Ge 0.015 -0.006 17.717", "Ge 4.031 4.008 17.721", "Ge 4.033 -0.006 17.713", "Ge 0.014 4.008 17.724", "Ge 2.025 -0.006 19.127", "Ge 6.033 4.007 19.145", "Ge 6.033 -0.006 19.137", "Ge 2.022 4.008 19.140", "Ge 2.024 1.994 20.550", "Ge 6.030 6.018 20.560", "Ge 2.023 6.021 20.552", "Ge 6.029 1.997 20.562", "Ge 4.018 1.993 21.982", "Ge 0.015 6.025 21.968", "Ge 4.020 6.022 21.981", "Ge 0.017 1.989 21.966", "Ge 0.003 -0.006 23.404", "Ge 4.027 4.008 23.387", "Ge 4.028 -0.007 23.418", "Ge 0.023 4.006 23.361", "Ge 2.006 -0.010 24.834", "Ge 6.050 4.006 24.771", "Ge 6.032 -0.002 24.844", "Ge 2.010 4.009 24.799", "Ge 1.983 2.018 26.234", "Ge 6.015 5.967 26.222", "Ge 1.976 5.994 26.245", "Ge 6.012 2.051 26.234", "Ge 3.963 2.040 27.652", "Ge -0.012 5.994 27.690", "Ge 3.974 5.977 27.640", "Ge 0.003 2.021 27.679", "Ge 0.106 -0.001 29.127", "Ge 3.983 4.015 29.066", "Si 4.393 -0.009 28.870", "Si 0.072 4.001 29.061", "Ge 2.256 -0.043 30.317", "Ge 6.072 3.977 30.408", "Si 6.115 0.022 30.526", "Si 2.013 4.032 30.459", "Ge 2.116 1.980 31.751", "Ge 6.123 6.014 31.815", "Si 2.055 6.029 31.766", "Si 6.068 1.999 31.829", "Si 4.088 1.987 33.161", "Si 0.106 5.989 33.157", "Ge 4.049 6.029 33.149", "Ge 0.070 2.030 33.146", "Ge 0.048 -0.025 34.507", "Ge 4.060 3.988 34.522", "Si 4.104 0.012 34.510", "Si 0.118 4.027 34.519", "Ge 2.097 -0.030 35.873", "Ge 6.121 3.984 35.868", "Si 6.069 0.015 35.873", "Si 2.064 4.029 35.894", "Ge 2.103 2.017 37.243", "Ge 6.118 6.035 37.234", "Si 2.059 5.998 37.246", "Si 6.073 1.980 37.236", "Si 4.108 1.979 38.603", "Si 0.090 5.995 38.604", "Ge 4.067 6.038 38.602", "Ge 0.049 2.021 38.602", "Ge 0.047 -0.027 39.968", "Ge 4.062 3.986 39.965", "Si 4.108 0.015 39.968", "Si 0.090 4.028 39.966", "Ge 2.098 -0.028 41.328", "Ge 6.111 3.985 41.330", "Si 6.069 0.015 41.333", "Si 2.055 4.028 41.329", "Ge 2.096 2.023 42.692", "Ge 6.109 6.035 42.695", "Si 2.053 5.994 42.693", "Si 6.067 1.981 42.695", "Si 4.099 1.981 44.057", "Si 0.087 5.994 44.057", "Ge 4.057 6.035 44.057", "Ge 0.044 2.023 44.057", "Ge 0.041 -0.028 45.421", "Ge 4.054 3.986 45.422", "Si 4.096 0.014 45.420", "Si 0.084 4.028 45.420", "Ge 2.091 -0.027 46.785", "Ge 6.104 3.986 46.785", "Si 6.060 0.015 46.783", "Si 2.047 4.028 46.784", "Ge 2.086 2.024 48.149", "Ge 6.099 6.037 48.148", "Si 2.044 5.993 48.147", "Si 6.058 1.980 48.147", "Si 4.092 1.983 49.511", "Si 0.078 5.997 49.511", "Ge 4.047 6.033 49.512", "Ge 0.034 2.020 49.512", "Ge 0.034 -0.029 50.882", "Ge 4.048 3.985 50.881", "Si 4.085 0.016 50.869", "Si 0.071 4.029 50.868", "Ge 2.088 -0.024 52.245", "Ge 6.102 3.990 52.245", "Si 6.044 0.013 52.232", "Si 2.031 4.026 52.232", "Ge 2.073 2.031 53.610", "Ge 6.086 6.045 53.610", "Si 2.036 5.987 53.596", "Si 6.050 1.974 53.596", "Si 4.088 2.007 54.958", "Si 0.075 6.021 54.958", "Ge 4.030 6.005 54.972", "Ge 0.017 1.991 54.972", "F 5.805 -0.003 27.819"]}, "run_times": ["r²SCAN relaxation in our DFT code, 39 runs (160 to 161 atoms): 175 to 719 s each on 16 vCPUs (AMD EPYC).", "search of the dopant's sites with the learned potential PET-MAD (160 atoms): 382 s on 16 vCPUs (Intel Xeon).", "r²SCAN single point in our DFT code, 12 runs (2 to 161 atoms): 6 to 189 s each on 16 vCPUs (AMD EPYC, Intel Xeon).", "r²SCAN relaxation in our DFT code, 10 runs (161 to 321 atoms): 155 to 654 s each on 32 vCPUs (AMD EPYC).", "r²SCAN single point in our DFT code, 15 runs (160 to 161 atoms): 146 to 514 s each on 32 vCPUs (AMD EPYC).", "HSE06 single point in our DFT code, 5 runs (160 to 161 atoms): 265 to 1,095 s each on 60 vCPUs (AMD EPYC, Intel Xeon).", "HSE06 single point in our DFT code, 5 runs (160 to 161 atoms): 147 to 199 s each on 32 vCPUs (AMD EPYC).", "r²SCAN single point in our DFT code, 4 runs (320 to 321 atoms): 485 to 1,034 s each on 60 vCPUs (AMD EPYC, Intel Xeon).", "r²SCAN band edges of a bulk crystal in our DFT code, 4 runs (2 to 8 atoms): 4 to 16 s each on 16 vCPUs (AMD EPYC).", "HSE06 band edges of a bulk crystal in our DFT code, 2 runs (2 to 8 atoms): 6 to 23 s each on 16 vCPUs (AMD EPYC)."]}